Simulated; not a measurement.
{"formula": "SrRu2O6", "space_group": "P-31m", "property": "band gap and magnetic moments under pressure", "method": {"name": "r²SCAN, from cells of slightly less and more volume with the shape and atoms relaxed, at 0 K", "program": "dft", "known_error": "In our tests of r²SCAN on nine mostly stiff crystals without moments, the gap's dE/d ln V was on average 1.0 eV from the measured one and its dE/dP 7 meV per GPa, though a soft crystal's error per GPa can be many times that, and those tests say nothing of a magnet's slopes."}, "notes": ["The remaining notes are on the crystal's structure and ground state.", "r²SCAN can choose the wrong magnetic order, or give one to a crystal that really has none."], "caution": "Some of these results are doubtful; see the notes after them.", "values": {"gap_slope_with_pressure_meV_per_GPa": -6.5, "gap_slope_with_log_volume_eV": 0.6, "least_direct_gap_slope_with_log_volume_eV": 0.35, "log_moment_slope_with_log_volume": 0.23, "hydrostatic_bulk_modulus_GPa": 92.0}, "structure": {"cell": {"a": 5.216, "c": 5.254}, "sites": [["Sr", "1a", 0, 0, 0], ["Ru", "2d", "1/3", "2/3", 0.5], ["O", "6k", 0.379, 0, 0.2998]], "relaxed_in": "r²SCAN", "starting_structure": "a calculated one from the Materials Project"}, "ground_state": {"method": "r²SCAN", "program": "dft", "energy_above_hull_meV_per_atom": 0, "band_gap_eV": 1.07, "magnetic_order": "antiferromagnetic"}, "notes_on_the_results": {"notes": ["With 2% less and more volume (steps of 0.02 in ln V), and the shape and atoms relaxed, in the same magnetic order, the pressure changes by +1.91 and −1.77 GPa, which is a bulk modulus of 92.0 GPa. Each 1% of volume changes a by 0.13% and c by 0.74%.", "The r²SCAN gap changes by −14 meV when squeezed and by +10 meV when stretched, so dE/d ln V is 0.60 eV and dE/dP is −6.5 meV per GPa.", "The least direct gap changes by −9 meV when squeezed and by +5 meV when stretched, so its dE/d ln V is 0.35 eV and its dE/dP is −3.8 meV per GPa. The two sides differ, so that slope is rough.", "The integral of the spin density's size, which is 0.47 μB per atom, changes by −0.48% when squeezed and by +0.45% when stretched, so d ln m/d ln V is 0.23.", "A slope of under 1 eV in the volume is within the method's error, so even its sign is unsure.", "The remaining notes are on the crystal's structure and ground state.", "Without a U, the gap in r²SCAN of a compound with moments on an open d shell can be several times too narrow.", "The ground state leaves out spin–orbit coupling, which is strong on Ru, and can change or remove the moments, and with them the order and any gap."]}, "run_times": {"this_property": ["r²SCAN relaxation in a fixed cell, 5 runs (18 atoms, 196 k-points, spin-polarised): from 11 s (2 steps) to 42 s (3 steps) on 16 vCPUs (AMD EPYC), summing to 2.1 min.", "r²SCAN single point with band energies, 3 runs (18 atoms, 196 k-points, spin-polarised): from 8 s (bands at 31 k-points) to 34 s (bands at 33 k-points) on 16 vCPUs, summing to 65 s.", "Together these used 51 vCPU-minutes."]}}